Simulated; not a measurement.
{"molecule": "SiH3(iPr-amd)", "what": "The cross section and rate for the ionisation of (N,N'-diisopropylacetamidinato)silane by electrons, with its polarisability, in the gas", "formula": "C8H20N2Si", "ligands": {"iPr-amd": "N,N'-diisopropylacetamidinato"}, "about": "Each species is calculated as one molecule in vacuum, in its lowest form found. Molecules are chosen to fill series, and some have never been made.", "series": ["The ions of Si(iPr-amd)X3, in the gas", "The ions of SiH3X, in the gas"], "method": {"structure": "The lowest form found of the neutral, a singlet, from starts that the learned potential OrbMol-v2 proposed. It was relaxed in ωB97X-D3(BJ), in PySCF.", "cross_section": "The binary-encounter-Bethe (BEB) model of Kim and Rudd (Phys. Rev. A 50, 3954), a formula with no fitted constant, on the binding and kinetic energies of Hartree–Fock orbitals from PySCF 2.15.1. Those are in def2-TZVP. The level with the largest share (99%) of the orbital that ωB97X-D3(BJ)'s ion lacks is moved to ωB97M-V's vertical ionisation energy, as is any that lies above that, and the others keep Hartree–Fock's energies, which are often too deep. The rates depend strongly on those levels, so they're rougher than the peak. It's the total over all the ions that a collision gives, but leaves out excitation followed by autoionisation. Orbitals of like energies are listed together. Atoms beyond Ne have that basis uncontracted, and SBKJC core potentials, after Huo and Kim (Chem. Phys. Lett. 319, 576). Ionisation from those cores is left out.", "on_G₀W₀'s_levels": "The same sum, on ωB97X-D3(BJ)'s orbitals in that basis, with their binding energies from PySCF's G₀W₀ (density-fitted, by analytic continuation), and with no level moved. Each estimates a band of the photoelectron spectrum, without spin–orbit coupling, though beyond about 20 eV a real band often breaks up into satellites. Levels that DFT puts deeper than 40 eV only keep DFT's energies, and are marked so. A level's make-up is Löwdin's, in the free atoms' orbitals.", "dipole_and_polarisability": "ωB97M-V without its VV10 term, in PySCF, with all electrons in x2c-TZVPPall and diffuse functions. The polarisability is the electronic part alone, from the dipole in small static fields."}, "checks_against_measurements": ["On 13 measured peak cross sections of main-group molecules (etchants, CO2 and halides of Si, Ga, Ge and Sn), BEB on Hartree–Fock's levels is off by a mean of 1.54 Å² (20.6%), and it misses the limits that were set beforehand (20% in values, 50% in their differences, and 85% of those with the right sign). Its mean signed error is -9.8%, and its largest is 3.71 Å². Its differences between related molecules are 38% off, and 10 of the 11 that are clearly not zero have the right sign. On those 13, BEB on G₀W₀'s levels is off by 22.7%, and misses the limits too. On 7 more (alcohols, oxides of nitrogen and C2H2), which are too few to judge, the two are off by 12.5% and 20.6%, or 16.1% and 19.5% with a rough value for SiMe4.", "The rates, and the cross sections away from the peak, aren't checked.", "On 240 measured photoelectron bands up to 20 eV, of 50 small closed-shell molecules with no metal (matched in order), G₀W₀ is off by a mean of 0.24 eV (1.6%) and at most 1.0 eV, which passes the limit of 3% that was set beforehand. On 58 measured first bands of closed shells, many with heavy atoms, G₀W₀ is off by a mean of 0.15 eV (1.3%) and at most 0.5 eV, which passes the limit of 3% that was set beforehand. Radicals' aren't checked.", "On 16 measured polarisabilities (of hydrides, halides, three metallocenes and OsO4), ωB97M-V is off by a mean of 0.31 Å³ (3.6%), which passes the limit of 6% that was set beforehand, as do its trends. It had no case like this one, so this counts as unchecked."], "vertical_ionisation_energy_eV": {"ωB97M-V": 7.95, "PBE0-D3(BJ)": 7.76, "r²SCAN-D4": 7.67, "B2GP-PLYP-D3(BJ)": 7.99}, "Hartree–Fock_orbitals_[binding_eV,kinetic_eV,electrons]": [[9.1, 45.3, 2, "moved to the ionisation energy"], [10.4, 42.3, 2], [11.7, 28.4, 2], [12.0, 25.2, 2], [12.9, 28.2, 4], [13.2, 32.6, 4], [13.7, 34.8, 2], [13.9, 29.2, 2], [14.2, 32.3, 2], [14.4, 28.1, 2], [14.7, 31.9, 2], [14.8, 26.7, 2], [15.2, 28.8, 2], [15.7, 28.0, 4], [16.2, 28.6, 2], [16.7, 27.1, 4], [17.3, 26.0, 2], [18.3, 27.4, 2], [18.6, 32.0, 2], [20.4, 33.6, 2], [21.4, 33.8, 2], [22.8, 39.3, 2], [25.3, 34.9, 4], [27.2, 39.2, 4], [28.9, 37.6, 2], [31.9, 47.1, 2], [34.6, 48.0, 2], [305.9, 435.9, 16], [422.7, 601.8, 4]], "BEB_cross_section_Å²": {"8 eV": 0.00772, "10 eV": 0.376, "12 eV": 0.911, "15 eV": 3.04, "20 eV": 9.02, "30 eV": 18.3, "50 eV": 26.2, "70 eV": 27.9, "100 eV": 27.3, "200 eV": 21.7, "500 eV": 12.7, "1000 eV": 7.67}, "its_peak": {"eV": 76, "Å²": 28.0}, "BEB_rate_coefficient_for_Maxwellian_electrons_m³_per_s": {"kT = 2 eV": {"value": 6.5e-16, "with_the_methods'_highest_and_lowest_ionisation_energies": [6.4e-16, 7.3e-16]}, "kT = 3 eV": {"value": 4.9e-15, "with_the_methods'_highest_and_lowest_ionisation_energies": [4.9e-15, 5.2e-15]}, "kT = 5 eV": {"value": 3.3e-14, "with_the_methods'_highest_and_lowest_ionisation_energies": [3.3e-14, 3.4e-14]}, "kT = 10 eV": {"value": 1.8e-13, "with_the_methods'_highest_and_lowest_ionisation_energies": [1.8e-13, 1.8e-13]}}, "on_G₀W₀'s_levels": {"G₀W₀_levels_[binding_eV,kinetic_eV,electrons,make-up]": [[8.3, 47.3, 2, "79% N 2p"], [9.2, 44.2, 2, "55% N 2p, 20% H 1s"], [11.0, 28.8, 2, "36% H 1s, 31% C 2p"], [11.3, 26.4, 2, "44% H 1s, 22% Si 3p"], [12.1, 28.6, 4, "46% C 2p, 38% H 1s"], [12.3, 32.7, 4, "52% C 2p, 30% H 1s"], [12.7, 36.1, 2, "50% C 2p, 30% H 1s"], [12.9, 29.4, 2, "43% C 2p, 33% H 1s"], [13.1, 33.9, 2, "42% C 2p, 28% H 1s"], [13.6, 28.4, 2, "57% C 2p, 36% H 1s"], [13.7, 32.8, 2, "48% C 2p, 31% H 1s"], [14.0, 28.3, 4, "61% C 2p, 32% H 1s"], [14.6, 28.8, 4, "62% C 2p, 28% H 1s"], [15.2, 28.5, 4, "64% C 2p, 25% H 1s"], [15.4, 27.6, 2, "56% C 2p"], [15.8, 27.6, 2, "42% C 2p, 29% H 1s"], [16.8, 27.8, 2, "43% C 2p, 25% H 1s"], [16.8, 31.7, 2, "54% C 2p, 20% N 2p"], [18.3, 35.8, 2, "29% C 2p, 24% H 1s"], [19.2, 31.5, 2, "25% H 1s, 21% C 2p"], [20.2, 40.2, 2, "29% C 2s, 24% N 2p"], [22.3, 35.8, 4, "48% C 2s, 33% H 1s"], [23.7, 40.2, 4, "41% C 2s, 23% H 1s"], [25.0, 38.6, 2, "58% C 2s"], [27.0, 47.4, 2, "35% N 2s, 28% C 2s"], [29.1, 48.4, 2, "41% N 2s, 33% C 2s"], [279.9, 435.5, 16, "99% C 1s", "DFT's"], [391.6, 601.3, 4, "100% N 1s", "DFT's"]], "BEB_cross_section_Å²": {"10 eV": 0.389, "12 eV": 1.15, "15 eV": 4.29, "20 eV": 11.5, "30 eV": 21.9, "50 eV": 30.1, "70 eV": 31.7, "100 eV": 30.6, "200 eV": 24.0, "500 eV": 13.9, "1000 eV": 8.41}, "its_peak": {"eV": 72, "Å²": 31.7}, "BEB_rate_coefficient_for_Maxwellian_electrons_m³_per_s": {"kT = 2 eV": 8e-16, "kT = 3 eV": 6.3e-15, "kT = 5 eV": 4.1e-14, "kT = 10 eV": 2.2e-13}, "agreement": "Its first level, at 8.25 eV, is 4% above ωB97M-V's vertical ionisation energy. Its peak is 13% above that on Hartree–Fock's levels, and its rate at kT = 3 eV is 28% above theirs."}, "in_ωB97M-V": {"dipole_moment_D": 3.14, "mean_polarisability_Å³": 21.5}, "atoms_in_ωB97X-D3(BJ)_Å": "Si 0.000 0.000 0.000; H -0.659 -0.994 -0.879; H -0.290 -0.236 1.433; H -0.618 1.319 -0.334; C 1.741 1.855 -2.246; C 2.304 1.501 -0.867; C 2.145 2.647 0.135; N 1.711 0.261 -0.355; C 2.425 -0.889 -0.074; C 3.919 -0.913 -0.288; N 1.693 -1.848 0.353; C 2.189 -3.170 0.701; C 1.281 -3.757 1.781; C 2.224 -4.061 -0.544; H 0.662 2.064 -2.188; H 2.239 2.751 -2.651; H 1.892 1.023 -2.951; H 3.381 1.320 -0.991; H 1.081 2.884 0.294; H 2.645 3.558 -0.232; H 2.584 2.376 1.107; H 4.412 -0.124 0.299; H 4.158 -0.742 -1.349; H 4.341 -1.880 0.007; H 3.213 -3.111 1.118; H 1.262 -3.105 2.668; H 0.250 -3.841 1.402; H 1.625 -4.757 2.088; H 1.219 -4.119 -0.991; H 2.910 -3.654 -1.304; H 2.554 -5.082 -0.291", "run_times": ["ωB97X-D3(BJ) relaxations of a neutral species, with its vibrations, and its single points in four functionals and with spin–orbit coupling, and its ions at that structure, its Hartree–Fock orbitals and its dipole in small fields, in PySCF (31 atoms): 953 s on 16 vCPUs (AMD EPYC).", "ωB97X-D3(BJ) single points of a neutral and its cation, with the neutral's Hartree–Fock orbitals and G0W0 levels, in PySCF (31 atoms): 375 s on 16 vCPUs (Intel Xeon)."]}